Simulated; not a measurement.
{"formula": "EuY3(PO4)4", "space_group": "Cm", "property": "relaxed structure and formation energy", "method": {"name": "r²SCAN", "program": "dft", "known_error": "On oxides and halides in our tests, it missed measured formation enthalpies by 0.07 eV per atom and volumes by 1% on average. Its competing phases and elements may have used any of our builds. Put on one zero, their energies agreed within 0.13 meV per atom in nine of ten, but about one magnetic run in fifty ended in another state."}, "notes": ["A learned potential took the relaxation's first steps, and DFT finished it. No distortion of lower symmetry was looked for, except any that an order of spins or orbitals brings, so the crystal may be unstable against one.", "The hull is built from a list of measured and predicted phases of these elements, in the same method. Most of those were relaxed by a learned potential and then loosely by DFT, which in a few left the potential's cell as it was.", "In our tests the cohesive energies of 22 transition metals missed by 0.4 eV per atom on average, and a compound carries its elements' errors in proportion.", "A label such as Y1 counts that element's sites, in the structure's order.", "Our list of phases has no other structure of this formula, so none was compared.", "r²SCAN puts Eu's filled 4f levels too high, which narrows the gap of a compound of divalent Eu or closes it, and its volume can be 5% too small. It also binds trivalent Eu too weakly, by about 0.6 eV for each Eu atom beyond its usual error, in our test against measurement.", "Beside the open 4f shell of trivalent Ce, Eu or Yb, the gap in r²SCAN usually opens at the 4f levels, and was 4 to 8 times too narrow in our tests on five oxides.", "r²SCAN can choose the wrong magnetic order, or give one to a crystal that really has none."], "caution": "Some of these results are doubtful; see the notes after them.", "structure": {"cell": {"a": 9.204, "b": 6.937, "c": 9.204, "beta": 97.84}, "sites": [["Eu", "2a", 0, 0, -0.0009], ["Y", "2a", 0.1255, 0, 0.6238], ["Y", "2a", 0.5004, 0, 0.4996], ["Y", "2a", 0.6256, 0, 0.1256], ["P", "2a", 0.2522, 0, 0.2511], ["P", "2a", 0.3767, 0, 0.8728], ["P", "2a", 0.7485, 0, 0.748], ["P", "2a", 0.8743, 0, 0.3765], ["O", "2a", 0.2104, 0, 0.8792], ["O", "2a", 0.2441, 0, 0.4174], ["O", "2a", 0.3842, 0, 0.7066], ["O", "2a", 0.4187, 0, 0.2434], ["O", "2a", 0.708, 0, 0.384], ["O", "2a", 0.7399, 0, 0.9142], ["O", "2a", 0.8809, 0, 0.2101], ["O", "2a", 0.9146, 0, 0.7391], ["O", "4b", 0.1694, 0.3256, 0.6689], ["O", "4b", 0.1739, 0.1751, 0.1727], ["O", "4b", 0.4559, 0.1726, 0.9536], ["O", "4b", 0.4545, 0.3261, 0.4552]], "relaxed_in": "r²SCAN", "before_relaxation": {"source": "a guess, made by putting other elements into another crystal's structure, and relaxing or resizing it with learned potentials", "space_group": "Cm", "cell": {"a": 9.196, "b": 6.942, "c": 9.198, "beta": 98.04}, "sites": [["Eu", "2a", 0, 0, 0], ["Y", "2a", 0.1251, 0, 0.6241], ["Y", "2a", 0.5007, 0, 0.4994], ["Y", "2a", 0.6256, 0, 0.1251], ["P", "2a", 0.2522, 0, 0.2514], ["P", "2a", 0.3763, 0, 0.8719], ["P", "2a", 0.7486, 0, 0.7483], ["P", "2a", 0.8749, 0, 0.3775], ["O", "2a", 0.2102, 0, 0.8791], ["O", "2a", 0.2442, 0, 0.4174], ["O", "2a", 0.3837, 0, 0.7062], ["O", "2a", 0.4185, 0, 0.2433], ["O", "2a", 0.7085, 0, 0.3851], ["O", "2a", 0.7389, 0, 0.9135], ["O", "2a", 0.8809, 0, 0.2105], ["O", "2a", 0.9134, 0, 0.7382], ["O", "4b", 0.1688, 0.3258, 0.6693], ["O", "4b", 0.1746, 0.1752, 0.1735], ["O", "4b", 0.4553, 0.1728, 0.9531], ["O", "4b", 0.4554, 0.3262, 0.4552]]}}, "values": {"formation_energy_eV_per_atom": -3.216, "energy_above_hull_meV_per_atom": 3, "cohesive_energy_eV_per_atom": 6.28, "band_gap_eV": 0.76, "density_g_per_cm3": 4.56, "volume_Å3_per_atom": 12.13, "magnetic_order": "antiferromagnetic", "kind_of_order_is_decided_in_this_method": true, "net_moment_μB_per_formula_unit": 0.0, "dimensions_of_bonding": 3, "is_polar": true, "nearest_neighbours_Å": {"P–O": 1.54, "Y–O": 2.31, "Eu–O": 2.34}, "neighbours": {"Eu": "8 O at 2.34 to 2.43 Å [distorted EuO₈ triangular dodecahedron]", "Y1, Y2 and Y3": "8 O at 2.31 to 2.40 Å [distorted YO₈ triangular dodecahedron]", "P1, P2, P3 and P4": "4 O at 1.54 Å", "O1, O6, O7, O8, O10 and O11": "1 P at 1.54 Å, 1 Eu at 2.34 to 2.43 Å and 1 Y at 2.33 to 2.39 Å", "O2, O3, O4, O5, O9 and O12": "1 P at 1.54 Å and 2 Y at 2.31 to 2.40 Å"}, "shortest_distances_of_other_pairs_Å": {"Y–Y": 3.78, "Eu–Y": 3.78}, "lowest_mixture_of_other_formulas": [{"formula": "YPO4", "space_group": "I4_1/amd", "share_of_atoms": 0.75, "formation_energy_eV_per_atom": -3.301, "structure_is_from": "the Materials Project"}, {"formula": "EuPO4", "space_group": "P2_1/c", "share_of_atoms": 0.25, "formation_energy_eV_per_atom": -2.972, "structure_is_from": "the Materials Project"}], "energy_above_that_mixture_meV_per_atom": 3}, "notes_on_the_results": {"notes": ["Through its 8 O, Eu shares edges with 4 Y and 2 P, and corners with 4 P. Through its 8 O, Y1 shares edges with 1 Eu, 3 Y and 2 P, and corners with 4 P. Through its 8 O, Y2 shares edges with 4 Y and 2 P, and corners with 4 P. Through its 8 O, Y3 shares edges with 3 Eu, 1 Y and 2 P, and corners with 4 P. Through their 4 O, P1 and P3 each share edges with 1 Eu and 1 Y, and corners with 4 Y. Through its 4 O, P2 shares edges with 2 Y, and corners with 3 Eu and 1 Y. Through its 4 O, P4 shares edges with 2 Y, and corners with 1 Eu and 3 Y.", "The formation energy is relative to distorted bcc Eu (antiferromagnetic in r²SCAN), hcp Y (ferromagnetic in r²SCAN, unlike the real metal; the moments lower that metal by about 40 meV per Y atom), black P (measured enthalpies usually start from red P or else from white P, which lies higher) and O₂ molecules.", "The relaxed crystal is itself among the listed phases, one built by analogy with a form of Gd₃TbP₄O₁₆.", "Its Eu has a moment of about 6 μB, which marks it as trivalent, or nearly so. The real trivalent ion has no moment in its ground state, since its orbital moment, which is left out here, cancels its spin. r²SCAN also puts its one empty majority-spin 4f level at or just above the Fermi level, which closes any real gap or makes it far too narrow.", "In its magnetic order, a distortion shifts atoms by up to 0.02 Å, which is averaged out in the structure that is given.", "Whether the band gap is direct is left open, since the calculated cell, of 48 atoms, is nearly 4 copies of a smaller one, whose bands it folds together."]}, "run_times": {"relaxation_and_ground_state": ["The learned potential PET-OMat, first guess at the structure, which DFT may not use (24 atoms): 12 s on 4 vCPUs (AMD EPYC).", "r²SCAN single point (24 atoms, 32 k-points, spin-polarised): 46 s on 4 vCPUs (AMD EPYC).", "r²SCAN single point, 10 runs (spin-polarised): from 30 s (24 atoms, 128 k-points, light settings) to 3.8 min (48 atoms, 50 k-points, light settings) on 16 vCPUs, summing to 11 min.", "r²SCAN relaxation (24 atoms, 75 k-points, spin-polarised, 8 steps): 2.1 min on 16 vCPUs (AMD EPYC).", "r²SCAN single point, 3 runs (48 atoms, spin-polarised): from 69 s (54 k-points, light settings) to 3.0 min (64 k-points) on 16 vCPUs, summing to 6.7 min.", "r²SCAN relaxation (48 atoms, 40 k-points, spin-polarised, 5 steps): 99 s on 16 vCPUs (AMD EPYC).", "r²SCAN single point with band energies, 2 runs (48 atoms, 64 k-points, spin-polarised): 85 s (bands at 23 k-points) and 6.3 min (bands at 154 k-points) on 16 vCPUs.", "Together these used 8.0 vCPU-hours."]}}